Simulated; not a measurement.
{"material": "amorphous SiO₂/largely crystalline HfO₂ with an oxide layer of 50% Gd and 50% Ti", "family": "dipole layers between amorphous silica and largely crystalline hafnia", "design": {"dopant": "Gd", "codopant": "Ti", "share": 50}, "added_cations_1e14_per_cm2": {"Gd": 3.63, "Ti": 3.63}, "method": "Learned potentials made this structure. NEP89 quenched the two films, and PET-MAD relaxed them, and then, with every mass set to 25 u, melted the middle of the stack at 5000 K, held it at 3200 K for 4.5 ps, cooled it to 1400 K in 9 ps and then to 100 K, and relaxed it. r²SCAN in VASP at 420 eV (PAW, Γ point, dipole correction) then relaxed it for up to 12 steps, towards 0.12 eV/Å. Atoms tagged 0 stayed where the potentials put them, and those tagged 2 moved as one body. A threshold shift is the vacuum step of a blank, which is the same stack with a layer of HfO₂, less this stack's. The learned potential is poor for open 4f shells, so it melted Y in place of Gd, and only the DFT relaxation tells the two apart. There Gd is trivalent, with its 4f electrons held in the core, so their levels are left out of the gap. Our DFT code has no PAW file of Eu, Gd or Yb with 4f in the core, so VASP calculated these cells. The undoped ones are our DFT code's.", "check_against_measurements": "This method missed its check: for six elements, differences between mean shifts were 0.32 V off, where 0.25 was allowed and predicting no change gives 0.44. That supports a large change's direction, and not its size. The other quantities are unchecked. Measured with Gd alone, in other stacks: about −0.35 V from a cap of unknown dose, though +0.11 V without the gate's silicon overlayer (Caraveo-Frescas et al., Applied Physics Letters, 2012). Measured with Ti alone, in other stacks: about +0.25 V for 1 nm of its oxide (Maeng et al., Applied Physics Letters 96, 082905, 2010).", "limits": "There is no silicon channel, gate metal or fixed charge, and the layer was put at the interface by hand. The potentials have no explicit long-range electrostatics. PET-MAD's energies favour large dipoles more than r²SCAN's do, so it probably exaggerates differences between layers. The slab's free faces can set its gap. The melt's height is fixed by an assumed volume for each oxide, which the added thickness mostly repeats.", "note": "This is one small glass. Its step scatters from glass to glass by 0.6 to 1.2 V, depending on the layer, so only the mean of many is a prediction. A state's shares are of its weight inside VASP's PAW spheres, and another division would give other shares.", "zero_of_the_shifts": "The blank only adds HfO₂ to HfO₂, which should shift nothing, yet its vacuum step lies 0.26 ± 0.05 V from that of the stack with no layer, for an unknown cause. So the zero of these shifts is unsure by about that much, and those from the blank were mostly more negative than the measured ones.", "threshold_shift_of_all_cells_V": {"mean": -0.309, "standard_error": 0.072, "cells": 126, "mean_from_the_stack_with_no_layer": -0.04}, "r2SCAN": {"vacuum_step_hafnia_less_silica_eV": -1.679, "slab_gap_eV": 3.565, "highest_filled_state_shares": {"Si": 0.01, "O": 0.86, "Hf": 0.01, "Ti": 0.12, "Gd": 0.01}, "lowest_empty_state_shares": {"Si": 0.0, "O": 0.09, "Hf": 0.05, "Ti": 0.85, "Gd": 0.01}, "threshold_shift_V": 0.199, "largest_force_left_eV_per_angstrom": 0.105, "dopants": {"Gd": {"effective_coordination_number": 5.79, "oxygen_bond_angstrom": 2.339, "share_of_its_oxygens_on_Si": 0.15, "share_of_its_oxygens_on_Hf": 0.65}, "Ti": {"effective_coordination_number": 4.07, "oxygen_bond_angstrom": 1.849, "share_of_its_oxygens_on_Si": 0.38, "share_of_its_oxygens_on_Hf": 0.38}}, "Si_O_Si_bridges": 44, "oxygens_on_one_Si": 8, "O_O_bonds": 0}, "structure_from_the_learned_potentials": {"cell_angstrom": [10.5, 10.5, 29.0], "elements": "Si O Si O O O O O O Si O O Si O O O Si O O O Si O O O Si O O O O O Si O Si Si Si Si Si Si O O O O O Si Si O O O Si O O Si O Si Si O O Si O Si O O O O Si O O O O O Si O O Hf O O O O O O O O Hf Hf O Hf O O Hf O O O O O O O O O Hf Hf Hf Hf Hf Hf Hf O Hf O O O O O Hf Hf Hf Hf O O O Hf O O O Hf O O O Hf O O O O O Hf Hf O O O O Hf O Hf O O Ti O O Ti O O O O Gd Gd O Gd O O O Ti O O O Gd Ti O", "tags": "0010100110000100011111110000010100001110001101101101011001100100011011102112212211121121212121122212121112211112112122112222112222121221121212211111111111111111111111", "positions_angstrom": [[4.132, 8.754, 5.858], [2.688, 8.373, 5.157], [0.865, 8.06, 13.764], [7.721, 10.191, 6.22], [7.924, 8.803, 12.513], [3.812, 10.216, 6.466], [1.936, 1.716, 5.977], [6.553, 1.437, 12.337], [4.26, 5.523, 11.797], [5.612, 3.394, 6.57], [0.353, 2.418, 8.067], [10.269, 0.332, 6.573], [8.254, 7.881, 8.394], [9.395, 2.925, 10.217], [8.756, 3.938, 7.829], [3.432, 5.638, 8.277], [9.342, 2.672, 8.66], [2.016, 1.77, 10.631], [1.819, 5.407, 12.35], [6.37, 3.478, 10.812], [3.224, 4.757, 12.766], [3.866, 3.443, 9.858], [9.694, 0.48, 11.998], [1.316, 6.454, 9.909], [0.407, 1.832, 6.528], [3.043, 1.366, 8.246], [9.001, 9.326, 8.377], [4.945, 4.82, 6.147], [0.233, 7.231, 5.478], [0.457, 7.572, 12.243], [9.237, 6.753, 5.917], [3.674, 7.485, 9.94], [8.638, 3.799, 6.202], [2.546, 6.866, 8.902], [3.883, 5.871, 6.722], [1.753, 7.31, 6.004], [0.769, 6.198, 11.432], [6.823, 3.053, 12.308], [4.571, 1.054, 10.416], [9.83, 2.774, 5.701], [2.514, 5.866, 5.826], [5.71, 3.415, 8.175], [0.454, 2.95, 12.437], [1.841, 2.136, 12.201], [7.04, 8.724, 6.001], [8.407, 3.373, 12.56], [10.192, 9.135, 14.241], [8.46, 1.379, 8.182], [5.381, 4.003, 9.637], [0.98, 6.849, 14.822], [4.424, 7.41, 6.747], [7.125, 8.453, 11.173], [5.634, 8.903, 5.196], [4.822, 6.576, 10.703], [9.715, 3.615, 11.631], [9.16, 6.843, 7.54], [8.917, 5.226, 5.489], [3.363, 1.9, 9.746], [7.934, 7.665, 9.965], [3.354, 1.25, 6.678], [6.888, 8.104, 7.522], [9.978, 5.201, 11.373], [7.098, 3.296, 5.905], [4.581, 2.198, 6.166], [8.854, 0.055, 7.332], [1.991, 0.82, 13.116], [6.119, 3.849, 13.538], [1.863, 7.658, 7.624], [5.585, 5.61, 9.639], [6.444, 9.859, 10.691], [5.542, 0.409, 11.525], [8.114, 7.74, 5.254], [9.114, 1.494, 23.789], [6.654, 1.495, 18.337], [0.566, 3.569, 19.024], [6.305, 1.492, 23.839], [9.115, 4.997, 23.787], [0.416, 9.958, 18.844], [1.375, 3.243, 22.028], [3.871, 8.493, 23.79], [5.347, 8.486, 20.039], [8.079, 8.683, 19.928], [9.748, 10.176, 16.304], [10.41, 10.241, 23.416], [8.503, 8.619, 16.723], [3.966, 3.075, 19.713], [3.866, 1.499, 23.785], [8.216, 3.119, 17.863], [7.743, 1.494, 22.316], [5.224, 1.319, 19.799], [3.906, 6.742, 21.83], [3.003, 10.44, 18.036], [9.121, 8.495, 23.79], [8.907, 0.897, 14.914], [0.281, 4.531, 16.48], [3.862, 4.997, 23.791], [6.304, 4.992, 23.84], [3.9, 3.25, 21.83], [7.005, 4.903, 18.203], [5.16, 6.743, 23.416], [9.205, 10.399, 19.751], [2.494, 4.994, 22.314], [9.241, 3.196, 19.761], [1.677, 8.504, 18.166], [4.133, 6.939, 19.619], [6.626, 3.244, 22.027], [10.412, 6.743, 23.412], [2.406, 8.646, 13.77], [8.346, 0.337, 17.95], [0.779, 6.709, 18.103], [5.735, 9.975, 17.99], [9.152, 3.242, 21.832], [1.628, 4.885, 17.889], [1.326, 1.502, 18.603], [7.742, 4.994, 22.316], [4.238, 10.089, 19.748], [9.154, 10.242, 21.832], [1.056, 4.994, 23.837], [7.924, 4.712, 20.08], [7.149, 8.18, 18.271], [1.055, 1.492, 23.843], [6.312, 8.495, 23.842], [6.629, 10.242, 22.024], [5.155, 3.244, 23.414], [5.497, 1.684, 16.711], [6.064, 4.406, 16.352], [6.63, 6.745, 22.029], [5.162, 10.242, 23.414], [1.379, 10.244, 22.028], [3.905, 10.24, 21.833], [8.214, 6.444, 17.867], [9.155, 6.745, 21.83], [5.666, 3.496, 18.838], [2.498, 8.495, 22.316], [2.491, 1.494, 22.317], [2.708, 1.457, 20.212], [3.117, 5.03, 19.866], [1.381, 6.745, 22.022], [10.421, 1.51, 20.074], [10.406, 3.242, 23.416], [3.457, 7.62, 17.803], [7.747, 8.494, 22.317], [1.062, 8.492, 23.839], [2.697, 8.51, 20.125], [4.335, 0.138, 16.628], [0.934, 9.058, 16.456], [8.415, 5.123, 15.201], [6.615, 5.211, 14.8], [4.259, 9.293, 15.473], [5.86, 7.488, 11.503], [3.612, 4.997, 14.304], [3.428, 1.175, 15.343], [3.582, 6.991, 15.437], [9.367, 3.025, 15.855], [5.81, 6.506, 18.574], [4.096, 3.372, 15.914], [3.216, 5.192, 16.783], [3.083, 3.136, 12.62], [5.749, 6.722, 14.959], [8.934, 10.246, 13.223], [4.613, 10.295, 12.72], [7.894, 1.562, 20.163], [0.194, 1.485, 16.915], [9.772, 6.643, 16.24], [3.284, 10.302, 13.93], [2.856, 2.874, 17.97]]}, "structure_after_r2SCAN": {"cell_angstrom": [10.5, 10.5, 29.0], "elements": "Si O Si O O O O O O Si O O Si O O O Si O O O Si O O O Si O O O O O Si O Si Si Si Si Si Si O O O O O Si Si O O O Si O O Si O Si Si O O Si O Si O O O O Si O O O O O Si O O Hf O O O O O O O O Hf Hf O Hf O O Hf O O O O O O O O O Hf Hf Hf Hf Hf Hf Hf O Hf O O O O O Hf Hf Hf Hf O O O Hf O O O Hf O O O Hf O O O O O Hf Hf O O O O Hf O Hf O O Ti O O Ti O O O O Gd Gd O Gd O O O Ti O O O Gd Ti O", "tags": "0010100110000100011111110000010100001110001101101101011001100100011011102112212211121121212121122212121112211112112122112222112222121221121212211111111111111111111111", "positions_angstrom": [[4.132, 8.754, 5.858], [2.688, 8.373, 5.157], [0.788, 7.949, 13.639], [7.721, 10.191, 6.22], [7.9, 8.73, 12.454], [3.812, 10.216, 6.466], [1.936, 1.716, 5.977], [6.547, 1.341, 12.242], [4.262, 5.427, 11.739], [5.612, 3.394, 6.57], [0.353, 2.418, 8.067], [10.269, 0.332, 6.573], [8.254, 7.881, 8.394], [9.368, 2.879, 10.221], [8.756, 3.938, 7.829], [3.432, 5.638, 8.277], [9.342, 2.672, 8.66], [1.973, 1.766, 10.572], [1.809, 5.33, 12.227], [6.388, 3.448, 10.773], [3.19, 4.662, 12.67], [3.863, 3.436, 9.864], [9.665, 0.466, 11.848], [1.286, 6.386, 9.834], [0.407, 1.832, 6.528], [3.043, 1.366, 8.246], [9.001, 9.326, 8.377], [4.945, 4.82, 6.147], [0.233, 7.231, 5.478], [0.421, 7.524, 12.097], [9.237, 6.753, 5.917], [3.649, 7.464, 9.972], [8.638, 3.799, 6.202], [2.546, 6.866, 8.902], [3.883, 5.871, 6.722], [1.753, 7.31, 6.004], [0.732, 6.123, 11.341], [6.792, 2.956, 12.254], [4.552, 1.032, 10.375], [9.83, 2.774, 5.701], [2.514, 5.866, 5.826], [5.71, 3.415, 8.175], [0.412, 2.881, 12.451], [1.783, 2.052, 12.151], [7.04, 8.724, 6.001], [8.368, 3.295, 12.567], [10.153, 9.066, 14.104], [8.46, 1.379, 8.182], [5.381, 3.992, 9.626], [0.865, 6.673, 14.612], [4.424, 7.41, 6.747], [7.089, 8.38, 11.126], [5.634, 8.903, 5.196], [4.804, 6.528, 10.686], [9.677, 3.551, 11.635], [9.16, 6.843, 7.54], [8.917, 5.226, 5.489], [3.348, 1.898, 9.732], [7.924, 7.603, 9.948], [3.354, 1.25, 6.678], [6.888, 8.104, 7.522], [9.937, 5.132, 11.364], [7.098, 3.296, 5.905], [4.581, 2.198, 6.166], [8.854, 0.055, 7.332], [1.922, 0.697, 12.999], [6.019, 3.705, 13.464], [1.863, 7.658, 7.624], [5.59, 5.6, 9.611], [6.404, 9.767, 10.603], [5.52, 0.33, 11.438], [8.114, 7.74, 5.254], [9.01, 1.253, 23.553], [6.562, 1.299, 18.15], [0.463, 3.31, 18.819], [6.201, 1.25, 23.604], [9.011, 4.755, 23.551], [0.351, 9.728, 18.74], [1.271, 3.002, 21.792], [3.766, 8.251, 23.554], [5.241, 8.236, 19.778], [7.953, 8.478, 19.722], [9.558, 9.974, 16.141], [10.305, 10.0, 23.18], [8.286, 8.444, 16.564], [3.872, 2.831, 19.502], [3.761, 1.258, 23.549], [8.129, 2.909, 17.675], [7.638, 1.252, 22.081], [5.104, 1.099, 19.586], [3.802, 6.501, 21.595], [2.889, 10.211, 17.836], [9.017, 8.253, 23.554], [8.763, 0.732, 14.759], [0.258, 4.338, 16.307], [3.758, 4.755, 23.555], [6.2, 4.751, 23.605], [3.796, 3.008, 21.595], [6.923, 4.677, 18.041], [5.055, 6.502, 23.18], [9.101, 10.168, 19.54], [2.39, 4.753, 22.079], [9.145, 2.948, 19.549], [1.572, 8.285, 18.028], [4.01, 6.691, 19.404], [6.521, 3.002, 21.791], [10.308, 6.502, 23.176], [2.327, 8.526, 13.707], [8.272, 0.171, 17.756], [0.763, 6.46, 18.023], [5.638, 9.799, 17.834], [9.047, 3.001, 21.597], [1.571, 4.634, 17.742], [1.22, 1.271, 18.413], [7.638, 4.752, 22.08], [4.142, 9.861, 19.531], [9.05, 10.0, 21.596], [0.952, 4.752, 23.602], [7.833, 4.466, 19.887], [6.982, 7.92, 18.114], [0.951, 1.251, 23.608], [6.207, 8.253, 23.606], [6.524, 10.001, 21.788], [5.051, 3.002, 23.178], [5.457, 1.481, 16.502], [6.05, 4.189, 16.196], [6.526, 6.503, 21.794], [5.058, 10.0, 23.179], [1.274, 10.002, 21.792], [3.801, 9.999, 21.597], [8.094, 6.248, 17.745], [9.051, 6.503, 21.594], [5.571, 3.266, 18.636], [2.394, 8.253, 22.08], [2.387, 1.252, 22.081], [2.606, 1.219, 19.996], [2.992, 4.786, 19.691], [1.277, 6.504, 21.786], [10.298, 1.28, 19.863], [10.301, 3.001, 23.18], [3.374, 7.475, 17.614], [7.643, 8.252, 22.082], [0.958, 8.25, 23.603], [2.608, 8.275, 19.93], [4.282, -0.048, 16.465], [0.611, 8.678, 16.385], [8.368, 5.002, 15.064], [6.574, 5.091, 14.697], [4.258, 9.145, 15.274], [5.841, 7.419, 11.511], [3.58, 4.904, 14.201], [3.335, 0.996, 15.195], [3.514, 6.854, 15.328], [9.301, 2.874, 15.62], [5.673, 6.218, 18.403], [4.048, 3.206, 15.714], [3.178, 5.006, 16.696], [3.036, 3.034, 12.591], [5.719, 6.605, 14.987], [8.91, 10.182, 13.08], [4.592, 10.183, 12.607], [7.784, 1.326, 19.956], [0.103, 1.21, 16.724], [9.746, 6.516, 16.157], [3.232, 10.17, 13.792], [2.752, 2.646, 17.788]]}, "run_times": ["melt and quench of 2 cells with the learned potential PET-MAD, 64 runs (166 atoms): 3,699 to 5,642 s each on 4 vCPUs (AMD EPYC).", "r²SCAN relaxation in VASP, 128 runs (166 atoms): 1,316 to 18,866 s each on 16 vCPUs (AMD EPYC, Intel Xeon).", "HSE06 single point in VASP, 4 runs (166 atoms): 1,279 to 2,992 s each on 16 vCPUs (AMD EPYC, Intel Xeon)."]}